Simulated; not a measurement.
{"material": "amorphous Si₀.₉Ga₀.₁O₁.₄₂N₀.₃₅ on 4H-SiC", "family": "amorphous insulators on GaN and silicon carbide", "design": {"channel": "4H-SiC", "host": "Si", "guest": "Ga", "share": 0.1, "nitrogen": 0.2}, "what": "one periodic stack of amorphous Si₀.₉Ga₀.₁O₁.₄₂N₀.₃₅ and 4H-SiC(0001), with two interfaces", "formula": "Ga4C120H24N16O66Si156", "method": "Quenched from the melt with the learned potential PET-MAD, and partly relaxed in r²SCAN with the channel's inner planes held. The barriers use this stack's line-up, HSE06 edges for the channel, and dielectric-dependent PBE0 edges for the vibrating glass. The channel is two mirrored halves, whose backs are capped with hydrogen and face each other across a gap.", "check_against_measurements": {"summary": "Barriers for holes were compared with 18 photoemission values from three groups, mostly of simple oxides on GaN. A change of insulator within one group's values was 0.63 eV off, against 1.03 eV for predicting no change, but among the metal oxides alone it was hardly better than predicting no change. Barriers for electrons failed the same check (1.6 eV off, no better than no change), and oxynitrides, the interface's own dipole and the other properties are unchecked.", "properties": {"barrier for holes": {"bar": "missed, with an error in a change of 0.63 eV, where 0.5 was allowed and predicting no change gives 1.03", "least_change_taken_as_resolved": "0.65 eV"}}, "failed": {"barrier for electrons": "an error in a change of 1.63 eV, against a bar of 0.50 and 1.60 for predicting no change"}}, "known_limit": "Against 12 measured cases on GaN and SiC, ten of this method's conduction edges were within about 0.8 eV, as often high as low. MgO's was about 3 eV too low, and that of an oxide of Al and Ti 1.5 eV too high. So a change in the barrier for electrons between insulators was no better than predicting none.", "caveats": ["By our own rule, a cell is partly crystallised if its cations' strongest Bragg peak is over half a perfect crystal's. Glassy ones have 0.15 to 0.4 of it, and some lie between.", "The hybrid's gaps of these glasses can miss those of real films by about 2 eV either way. Silica's is 9.9 eV against a measured 8.9 (Afanas'ev and Stesmans, 2000), and MgO's barriers on GaN are 2.3 eV for holes and 0.1 for electrons, against a measured 1.2 and 2.8 (Supardan and colleagues, 2019)."], "against_photoemission": "This very pair wasn't compared. In the check's SiO₂ on 4H-SiC, the insulator's conduction edge over the channel's valence edge is 0.13 eV above one group's measured value, and the barrier for holes is 0.88 eV above one group's measured value. Nitrogen moves the valence edge, and this design may miss by another amount.", "quench_ps": 13.8, "partly_crystallised": false, "strongest_bragg_peak_of_the_cations": 0.32, "barriers_ev": {"electrons": 3.527, "holes": 0.726}, "r2scan_gap_at_one_k_point_ev": 0.662, "largest_force_left_ev_angstrom": 0.034, "structure_from_learned_potential": {"lattice_angstrom": [[9.228, 5.328, 0.0], [-9.228, 5.328, 0.0], [0.0, 0.0, 46.952]], "sites_fractional": [["Si", 0.0086, 0.5046, 0.5827], ["Si", 0.157, 0.8332, 0.5868], ["Si", 0.9945, 0.9941, 0.5819], ["Si", 0.1697, 0.3358, 0.5815], ["Si", 0.3408, 0.6707, 0.5852], ["Si", 0.3306, 0.1679, 0.5857], ["Si", 0.4977, 0.4997, 0.583], ["Si", 0.6654, 0.8352, 0.5835], ["Si", 0.5109, 0.0072, 0.5874], ["Si", 0.669, 0.3346, 0.5766], ["Si", 0.8313, 0.6664, 0.582], ["Si", 0.8457, 0.1736, 0.5828], ["C", 0.1728, 0.6743, 0.5718], ["C", 0.3349, 0.001, 0.575], ["C", 0.1653, 0.1642, 0.5702], ["C", 0.3355, 0.5036, 0.5692], ["C", 0.5015, 0.8392, 0.5708], ["C", 0.4997, 0.3321, 0.5705], ["C", 0.6645, 0.6661, 0.5704], ["C", 0.8319, 0.0011, 0.5697], ["C", 0.6728, 0.1695, 0.5708], ["C", 0.8364, 0.5012, 0.5704], ["C", 0.9981, 0.8307, 0.5686], ["C", 0.0058, 0.339, 0.5687], ["Si", 0.1688, 0.669, 0.5308], ["Si", 0.333, 0.9993, 0.5317], ["Si", 0.1663, 0.1656, 0.53], ["Si", 0.3337, 0.5015, 0.5296], ["Si", 0.4996, 0.8345, 0.5305], ["Si", 0.4991, 0.3327, 0.5294], ["Si", 0.6659, 0.6671, 0.5299], ["Si", 0.8329, 0.9999, 0.5298], ["Si", 0.6673, 0.166, 0.5296], ["Si", 0.8344, 0.5006, 0.5292], ["Si", 0.0002, 0.833, 0.5294], ["Si", 0.0015, 0.3344, 0.5292], ["C", 0.1667, 0.5, 0.5168], ["C", 0.3333, 0.8333, 0.5168], ["C", 0.1667, 1.0, 0.5168], ["C", 0.3333, 0.3333, 0.5168], ["C", 0.5, 0.6667, 0.5168], ["C", 0.5, 0.1667, 0.5168], ["C", 0.6667, 0.5, 0.5168], ["C", 0.8333, 0.8333, 0.5168], ["C", 0.6667, 1.0, 0.5168], ["C", 0.8333, 0.3333, 0.5168], ["C", 0.0, 0.6667, 0.5168], ["C", 0.0, 0.1667, 0.5168], ["Si", 0.1667, 0.5, 0.4764], ["Si", 0.3333, 0.8333, 0.4764], ["Si", 0.1667, 1.0, 0.4764], ["Si", 0.3333, 0.3333, 0.4764], ["Si", 0.5, 0.6667, 0.4764], ["Si", 0.5, 0.1667, 0.4764], ["Si", 0.6667, 0.5, 0.4764], ["Si", 0.8333, 0.8333, 0.4764], ["Si", 0.6667, 1.0, 0.4764], ["Si", 0.8333, 0.3333, 0.4764], ["Si", 0.0, 0.6667, 0.4764], ["Si", 0.0, 0.1667, 0.4764], ["C", 0.1667, 0.6667, 0.463], ["C", 0.3333, 0.0, 0.463], ["C", 0.1667, 0.1667, 0.463], ["C", 0.3333, 0.5, 0.463], ["C", 0.5, 0.8333, 0.463], ["C", 0.5, 0.3333, 0.463], ["C", 0.6667, 0.6667, 0.463], ["C", 0.8333, 0.0, 0.463], ["C", 0.6667, 0.1667, 0.463], ["C", 0.8333, 0.5, 0.463], ["C", 0.0, 0.8333, 0.463], ["C", 0.0, 0.3333, 0.463], ["Si", 0.1667, 0.6667, 0.4228], ["Si", 0.3333, 0.0, 0.4228], ["Si", 0.1667, 0.1667, 0.4228], ["Si", 0.3333, 0.5, 0.4228], ["Si", 0.5, 0.8333, 0.4228], ["Si", 0.5, 0.3333, 0.4228], ["Si", 0.6667, 0.6667, 0.4228], ["Si", 0.8333, 0.0, 0.4228], ["Si", 0.6667, 0.1667, 0.4228], ["Si", 0.8333, 0.5, 0.4228], ["Si", 0.0, 0.8333, 0.4228], ["Si", 0.0, 0.3333, 0.4228], ["C", 1.0, 0.5, 0.4095], ["C", 0.1667, 0.8333, 0.4095], ["C", 0.0, 0.0, 0.4095], ["C", 0.1667, 0.3333, 0.4095], ["C", 0.3333, 0.6667, 0.4095], ["C", 0.3333, 0.1667, 0.4095], ["C", 0.5, 0.5, 0.4095], ["C", 0.6667, 0.8333, 0.4095], ["C", 0.5, 1.0, 0.4095], ["C", 0.6667, 0.3333, 0.4095], ["C", 0.8333, 0.6667, 0.4095], ["C", 0.8333, 0.1667, 0.4095], ["Si", 1.0, 0.5, 0.3692], ["Si", 0.1667, 0.8333, 0.3692], ["Si", 0.0, 0.0, 0.3692], ["Si", 0.1667, 0.3333, 0.3692], ["Si", 0.3333, 0.6667, 0.3692], ["Si", 0.3333, 0.1667, 0.3692], ["Si", 0.5, 0.5, 0.3692], ["Si", 0.6667, 0.8333, 0.3692], ["Si", 0.5, 1.0, 0.3692], ["Si", 0.6667, 0.3333, 0.3692], ["Si", 0.8333, 0.6667, 0.3692], ["Si", 0.8333, 0.1667, 0.3692], ["C", 0.1667, 0.6667, 0.3557], ["C", 0.3333, 0.0, 0.3557], ["C", 0.1667, 0.1667, 0.3557], ["C", 0.3333, 0.5, 0.3557], ["C", 0.5, 0.8333, 0.3557], ["C", 0.5, 0.3333, 0.3557], ["C", 0.6667, 0.6667, 0.3557], ["C", 0.8333, 0.0, 0.3557], ["C", 0.6667, 0.1667, 0.3557], ["C", 0.8333, 0.5, 0.3557], ["C", 0.0, 0.8333, 0.3557], ["C", 0.0, 0.3333, 0.3557], ["H", 0.1667, 0.6667, 0.3329], ["H", 0.3333, 0.0, 0.3329], ["H", 0.1667, 0.1667, 0.3329], ["H", 0.3333, 0.5, 0.3329], ["H", 0.5, 0.8333, 0.3329], ["H", 0.5, 0.3333, 0.3329], ["H", 0.6667, 0.6667, 0.3329], ["H", 0.8333, 0.0, 0.3329], ["H", 0.6667, 0.1667, 0.3329], ["H", 0.8333, 0.5, 0.3329], ["H", 0.0, 0.8333, 0.3329], ["H", 0.0, 0.3333, 0.3329], ["Si", 0.0039, 0.5045, 0.9975], ["Si", 0.1702, 0.8374, 0.9994], ["Si", 0.0031, 0.0065, 0.0002], ["Si", 0.1708, 0.3451, 0.9969], ["Si", 0.3409, 0.6711, 0.0002], ["Si", 0.3312, 0.1693, 0.9998], ["Si", 0.499, 0.4998, 0.0011], ["Si", 0.6704, 0.8462, 0.9987], ["Si", 0.5048, 0.0061, 0.0016], ["Si", 0.6637, 0.3332, 0.9988], ["Si", 0.8358, 0.6704, 0.0066], ["Si", 0.8379, 0.1741, 0.0018], ["C", 0.1703, 0.6708, 0.0119], ["C", 0.3354, 0.003, 0.0134], ["C", 0.1674, 0.174, 0.0126], ["C", 0.3357, 0.5035, 0.0144], ["C", 0.5041, 0.8389, 0.0137], ["C", 0.5002, 0.3344, 0.0135], ["C", 0.6686, 0.6737, 0.0114], ["C", 0.8369, 0.0043, 0.0136], ["C", 0.6698, 0.1725, 0.0145], ["C", 0.8339, 0.5014, 0.0119], ["C", 0.003, 0.8374, 0.0136], ["C", 0.0042, 0.3403, 0.0126], ["Si", 0.1677, 0.6673, 0.0529], ["Si", 0.3339, 0.0004, 0.0536], ["Si", 0.1669, 0.169, 0.0531], ["Si", 0.3326, 0.4995, 0.0538], ["Si", 0.5007, 0.8343, 0.0538], ["Si", 0.4992, 0.3326, 0.0536], ["Si", 0.6665, 0.6683, 0.0539], ["Si", 0.834, 0.0009, 0.0538], ["Si", 0.6668, 0.1678, 0.0541], ["Si", 0.8335, 0.4993, 0.0537], ["Si", 0.001, 0.8344, 0.0544], ["Si", 0.0018, 0.335, 0.0531], ["C", 0.1667, 0.5, 0.0669], ["C", 0.3333, 0.8333, 0.0669], ["C", 0.1667, 1.0, 0.0669], ["C", 0.3333, 0.3333, 0.0669], ["C", 0.5, 0.6667, 0.0669], ["C", 0.5, 0.1667, 0.0669], ["C", 0.6667, 0.5, 0.0669], ["C", 0.8333, 0.8333, 0.0669], ["C", 0.6667, 1.0, 0.0669], ["C", 0.8333, 0.3333, 0.0669], ["C", 0.0, 0.6667, 0.0669], ["C", 0.0, 0.1667, 0.0669], ["Si", 0.1667, 0.5, 0.1073], ["Si", 0.3333, 0.8333, 0.1073], ["Si", 0.1667, 1.0, 0.1073], ["Si", 0.3333, 0.3333, 0.1073], ["Si", 0.5, 0.6667, 0.1073], ["Si", 0.5, 0.1667, 0.1073], ["Si", 0.6667, 0.5, 0.1073], ["Si", 0.8333, 0.8333, 0.1073], ["Si", 0.6667, 1.0, 0.1073], ["Si", 0.8333, 0.3333, 0.1073], ["Si", 0.0, 0.6667, 0.1073], ["Si", 0.0, 0.1667, 0.1073], ["C", 0.1667, 0.6667, 0.1207], ["C", 0.3333, 0.0, 0.1207], ["C", 0.1667, 0.1667, 0.1207], ["C", 0.3333, 0.5, 0.1207], ["C", 0.5, 0.8333, 0.1207], ["C", 0.5, 0.3333, 0.1207], ["C", 0.6667, 0.6667, 0.1207], ["C", 0.8333, 0.0, 0.1207], ["C", 0.6667, 0.1667, 0.1207], ["C", 0.8333, 0.5, 0.1207], ["C", 0.0, 0.8333, 0.1207], ["C", 0.0, 0.3333, 0.1207], ["Si", 0.1667, 0.6667, 0.1609], ["Si", 0.3333, 0.0, 0.1609], ["Si", 0.1667, 0.1667, 0.1609], ["Si", 0.3333, 0.5, 0.1609], ["Si", 0.5, 0.8333, 0.1609], ["Si", 0.5, 0.3333, 0.1609], ["Si", 0.6667, 0.6667, 0.1609], ["Si", 0.8333, 0.0, 0.1609], ["Si", 0.6667, 0.1667, 0.1609], ["Si", 0.8333, 0.5, 0.1609], ["Si", 0.0, 0.8333, 0.1609], ["Si", 0.0, 0.3333, 0.1609], ["C", 1.0, 0.5, 0.1742], ["C", 0.1667, 0.8333, 0.1742], ["C", 0.0, 0.0, 0.1742], ["C", 0.1667, 0.3333, 0.1742], ["C", 0.3333, 0.6667, 0.1742], ["C", 0.3333, 0.1667, 0.1742], ["C", 0.5, 0.5, 0.1742], ["C", 0.6667, 0.8333, 0.1742], ["C", 0.5, 1.0, 0.1742], ["C", 0.6667, 0.3333, 0.1742], ["C", 0.8333, 0.6667, 0.1742], ["C", 0.8333, 0.1667, 0.1742], ["Si", 1.0, 0.5, 0.2145], ["Si", 0.1667, 0.8333, 0.2145], ["Si", 0.0, 0.0, 0.2145], ["Si", 0.1667, 0.3333, 0.2145], ["Si", 0.3333, 0.6667, 0.2145], ["Si", 0.3333, 0.1667, 0.2145], ["Si", 0.5, 0.5, 0.2145], ["Si", 0.6667, 0.8333, 0.2145], ["Si", 0.5, 1.0, 0.2145], ["Si", 0.6667, 0.3333, 0.2145], ["Si", 0.8333, 0.6667, 0.2145], ["Si", 0.8333, 0.1667, 0.2145], ["C", 0.1667, 0.6667, 0.2279], ["C", 0.3333, 0.0, 0.2279], ["C", 0.1667, 0.1667, 0.2279], ["C", 0.3333, 0.5, 0.2279], ["C", 0.5, 0.8333, 0.2279], ["C", 0.5, 0.3333, 0.2279], ["C", 0.6667, 0.6667, 0.2279], ["C", 0.8333, 0.0, 0.2279], ["C", 0.6667, 0.1667, 0.2279], ["C", 0.8333, 0.5, 0.2279], ["C", 0.0, 0.8333, 0.2279], ["C", 0.0, 0.3333, 0.2279], ["H", 0.1667, 0.6667, 0.2507], ["H", 0.3333, 0.0, 0.2507], ["H", 0.1667, 0.1667, 0.2507], ["H", 0.3333, 0.5, 0.2507], ["H", 0.5, 0.8333, 0.2507], ["H", 0.5, 0.3333, 0.2507], ["H", 0.6667, 0.6667, 0.2507], ["H", 0.8333, 0.0, 0.2507], ["H", 0.6667, 0.1667, 0.2507], ["H", 0.8333, 0.5, 0.2507], ["H", 0.0, 0.8333, 0.2507], ["H", 0.0, 0.3333, 0.2507], ["O", 0.6925, 0.0775, 0.92], ["O", 0.6762, 0.4408, 0.6835], ["O", 0.8883, 0.1604, 0.8327], ["Si", 0.1755, 0.7689, 0.6879], ["Ga", 0.6439, 0.712, 0.8689], ["Si", 0.1616, 0.0458, 0.886], ["O", 0.906, 0.9878, 0.708], ["N", 0.6509, 0.3628, 0.7402], ["Si", 0.2993, 0.3568, 0.6997], ["O", 0.2749, 0.9301, 0.6742], ["N", 0.267, 0.2136, 0.8801], ["O", 0.4765, 0.8972, 0.8274], ["Si", 0.6047, 0.0298, 0.6554], ["Si", 0.17, 0.9181, 0.7373], ["N", 0.1401, 0.0494, 0.7422], ["O", 0.3672, 0.6678, 0.9659], ["N", 0.4148, 0.2927, 0.7073], ["Si", 0.1361, 0.7763, 0.7972], ["O", 0.4477, 0.3776, 0.8365], ["N", 0.3159, 0.1495, 0.9634], ["O", 0.3313, 0.4882, 0.8666], ["O", 0.1407, 0.9842, 0.918], ["O", 0.4724, 0.4726, 0.6172], ["N", 0.4948, 0.7544, 0.8796], ["Si", 0.3238, 0.3419, 0.6321], ["O", 0.9641, 0.9572, 0.6157], ["O", 0.688, 0.3193, 0.8924], ["Ga", 0.4012, 0.1054, 0.6931], ["Si", 0.8202, 0.9979, 0.8202], ["Si", 0.589, 0.4279, 0.714], ["O", 0.0274, 0.5187, 0.6165], ["O", 0.6501, 0.827, 0.6178], ["O", 0.935, 0.1412, 0.7502], ["Si", 0.7564, 0.4723, 0.8744], ["N", 0.1911, 0.3832, 0.9606], ["O", 0.8264, 0.1641, 0.9671], ["Si", 0.9941, 0.4867, 0.6498], ["Si", 0.9506, 0.816, 0.6326], ["Si", 0.4307, 0.0063, 0.813], ["N", 0.4844, 0.0532, 0.7777], ["O", 0.6482, 0.3226, 0.9645], ["O", 0.8326, 0.665, 0.6168], ["Si", 0.5642, 0.8974, 0.8564], ["Si", 0.1605, 0.9999, 0.9516], ["Ga", 0.0759, 0.4393, 0.9363], ["N", 0.1856, 0.5778, 0.9026], ["O", 0.7428, 0.9939, 0.79], ["O", 0.3625, 0.5211, 0.7129], ["O", 0.2535, 0.917, 0.815], ["O", 0.2521, 0.6842, 0.7023], ["N", 0.7081, 0.8767, 0.8447], ["N", 0.7786, 0.0614, 0.6631], ["O", 0.8177, 0.3848, 0.6502], ["Si", 0.8832, 0.9812, 0.6745], ["Si", 0.6209, 0.146, 0.8977], ["O", 0.4825, 0.1485, 0.8323], ["O", 0.929, 0.5513, 0.8792], ["Si", 0.775, 0.0925, 0.7615], ["O", 0.368, 0.6699, 0.6197], ["O", 0.0428, 0.425, 0.8519], ["O", 0.0327, 0.3644, 0.7958], ["O", 0.8418, 0.3494, 0.7061], ["Si", 0.0838, 0.5019, 0.7754], ["Si", 0.5547, 0.3214, 0.8271], ["O", 0.8836, 0.1957, 0.6161], ["Si", 0.8209, 0.3765, 0.7399], ["Si", 0.7274, 0.321, 0.6796], ["Si", 0.603, 0.2415, 0.7697], ["Si", 0.6969, 0.6693, 0.6793], ["O", 0.3286, 0.197, 0.6202], ["O", 0.1352, 0.2579, 0.7108], ["O", 0.9894, 0.7488, 0.8134], ["O", 0.304, 0.3605, 0.6646], ["O", 0.4906, 0.4999, 0.9666], ["O", 0.5306, 0.0207, 0.9662], ["Si", 0.0138, 0.8861, 0.832], ["Si", 0.3071, 0.6232, 0.7281], ["O", 0.9523, 0.9666, 0.8129], ["O", 0.161, 0.8561, 0.965], ["O", 0.0594, 0.6401, 0.6661], ["O", 0.3617, 0.983, 0.7282], ["O", 0.5798, 0.3378, 0.7931], ["O", 0.0178, 0.9989, 0.9655], ["Si", 0.9398, 0.1984, 0.6485], ["O", 0.1848, 0.3372, 0.616], ["N", 0.7654, 0.2457, 0.7658], ["O", 0.9978, 0.5062, 0.9636], ["O", 0.675, 0.8818, 0.9639], ["O", 0.9494, 0.3401, 0.907], ["O", 0.1992, 0.5134, 0.7521], ["O", 0.6096, 0.0556, 0.8696], ["O", 0.4097, 0.5503, 0.9194], ["Si", 0.0369, 0.3134, 0.8283], ["O", 0.497, 0.8588, 0.6605], ["O", 0.4671, 0.1043, 0.9124], ["N", 0.5817, 0.1518, 0.6757], ["O", 0.9622, 0.5098, 0.7548], ["O", 0.0354, 0.3657, 0.6598], ["Si", 0.4712, 0.9441, 0.7482], ["O", 0.699, 0.5869, 0.8804], ["Si", 0.3628, 0.5213, 0.952], ["Si", 0.2999, 0.333, 0.8549], ["Si", 0.5147, 0.7405, 0.6411], ["O", 0.4067, 0.7703, 0.7474], ["O", 0.0263, 0.1146, 0.6584], ["Si", 0.0367, 0.1073, 0.7289], ["O", 0.1087, 0.8296, 0.6209], ["O", 0.5592, 0.0419, 0.6209], ["O", 0.1729, 0.2868, 0.8307], ["O", 0.639, 0.0031, 0.7386], ["O", 0.1505, 0.6346, 0.7982], ["O", 0.6629, 0.6098, 0.7125], ["O", 0.1554, 0.8204, 0.7646], ["Ga", 0.486, 0.1853, 0.9463], ["Si", 0.346, 0.598, 0.8921], ["N", 0.057, 0.9147, 0.8645], ["Si", 0.6825, 0.0319, 0.9523], ["Si", 0.0279, 0.4737, 0.8842], ["O", 0.0852, 0.7961, 0.7126], ["N", 0.8649, 0.8106, 0.6649], ["O", 0.7113, 0.4171, 0.8416], ["N", 0.5564, 0.6471, 0.6629]]}, "structure_after_r2scan": {"lattice_angstrom": [[9.228, 5.328, 0.0], [-9.228, 5.328, 0.0], [0.0, 0.0, 46.952]], "sites_fractional": [["Si", 0.0052, 0.4995, 0.5831], ["Si", 0.1544, 0.8289, 0.5871], ["Si", 0.9918, 0.9897, 0.5824], ["Si", 0.1674, 0.3319, 0.5819], ["Si", 0.3382, 0.6657, 0.5852], ["Si", 0.3281, 0.1638, 0.5857], ["Si", 0.4952, 0.4956, 0.5832], ["Si", 0.6627, 0.8308, 0.5839], ["Si", 0.5074, 0.0024, 0.5875], ["Si", 0.667, 0.3312, 0.5769], ["Si", 0.829, 0.6624, 0.582], ["Si", 0.8436, 0.1689, 0.583], ["C", 0.1699, 0.6697, 0.5721], ["C", 0.3326, 0.9973, 0.5749], ["C", 0.1626, 0.1604, 0.5703], ["C", 0.3332, 0.4996, 0.5692], ["C", 0.4993, 0.8353, 0.5708], ["C", 0.498, 0.3288, 0.5704], ["C", 0.6626, 0.6627, 0.5704], ["C", 0.8297, 0.9971, 0.5698], ["C", 0.6707, 0.1659, 0.5711], ["C", 0.8345, 0.4976, 0.57], ["C", 0.9965, 0.8276, 0.5686], ["C", 0.0035, 0.3351, 0.5689], ["Si", 0.1683, 0.6681, 0.5311], ["Si", 0.3324, 0.9984, 0.5319], ["Si", 0.1656, 0.1647, 0.5302], ["Si", 0.3334, 0.5009, 0.5298], ["Si", 0.4991, 0.8338, 0.5308], ["Si", 0.4989, 0.3323, 0.5295], ["Si", 0.6654, 0.6664, 0.5302], ["Si", 0.8325, 0.9993, 0.53], ["Si", 0.6671, 0.1656, 0.5298], ["Si", 0.8341, 0.5, 0.5292], ["Si", 0.9998, 0.8326, 0.5296], ["Si", 0.0014, 0.3339, 0.5295], ["C", 0.1667, 0.5, 0.5168], ["C", 0.3333, 0.8333, 0.5168], ["C", 0.1667, 1.0, 0.5168], ["C", 0.3333, 0.3333, 0.5168], ["C", 0.5, 0.6667, 0.5168], ["C", 0.5, 0.1667, 0.5168], ["C", 0.6667, 0.5, 0.5168], ["C", 0.8333, 0.8333, 0.5168], ["C", 0.6667, 1.0, 0.5168], ["C", 0.8333, 0.3333, 0.5168], ["C", 0.0, 0.6667, 0.5168], ["C", 0.0, 0.1667, 0.5168], ["Si", 0.1667, 0.5, 0.4764], ["Si", 0.3333, 0.8333, 0.4764], ["Si", 0.1667, 1.0, 0.4764], ["Si", 0.3333, 0.3333, 0.4764], ["Si", 0.5, 0.6667, 0.4764], ["Si", 0.5, 0.1667, 0.4764], ["Si", 0.6667, 0.5, 0.4764], ["Si", 0.8333, 0.8333, 0.4764], ["Si", 0.6667, 1.0, 0.4764], ["Si", 0.8333, 0.3333, 0.4764], ["Si", 0.0, 0.6667, 0.4764], ["Si", 0.0, 0.1667, 0.4764], ["C", 0.1667, 0.6667, 0.463], ["C", 0.3333, 0.0, 0.463], ["C", 0.1667, 0.1667, 0.463], ["C", 0.3333, 0.5, 0.463], ["C", 0.5, 0.8333, 0.463], ["C", 0.5, 0.3333, 0.463], ["C", 0.6667, 0.6667, 0.463], ["C", 0.8333, 0.0, 0.463], ["C", 0.6667, 0.1667, 0.463], ["C", 0.8333, 0.5, 0.463], ["C", 0.0, 0.8333, 0.463], ["C", 0.0, 0.3333, 0.463], ["Si", 0.1667, 0.6667, 0.4228], ["Si", 0.3333, 0.0, 0.4228], ["Si", 0.1667, 0.1667, 0.4228], ["Si", 0.3333, 0.5, 0.4228], ["Si", 0.5, 0.8333, 0.4228], ["Si", 0.5, 0.3333, 0.4228], ["Si", 0.6667, 0.6667, 0.4228], ["Si", 0.8333, 0.0, 0.4228], ["Si", 0.6667, 0.1667, 0.4228], ["Si", 0.8333, 0.5, 0.4228], ["Si", 0.0, 0.8333, 0.4228], ["Si", 0.0, 0.3333, 0.4228], ["C", 1.0, 0.5, 0.4095], ["C", 0.1667, 0.8333, 0.4095], ["C", 0.0, 0.0, 0.4095], ["C", 0.1667, 0.3333, 0.4095], ["C", 0.3333, 0.6667, 0.4095], ["C", 0.3333, 0.1667, 0.4095], ["C", 0.5, 0.5, 0.4095], ["C", 0.6667, 0.8333, 0.4095], ["C", 0.5, 1.0, 0.4095], ["C", 0.6667, 0.3333, 0.4095], ["C", 0.8333, 0.6667, 0.4095], ["C", 0.8333, 0.1667, 0.4095], ["Si", 1.0, 0.5, 0.3692], ["Si", 0.1667, 0.8333, 0.3692], ["Si", 0.0, 0.0, 0.3692], ["Si", 0.1667, 0.3333, 0.3692], ["Si", 0.3333, 0.6667, 0.3692], ["Si", 0.3333, 0.1667, 0.3692], ["Si", 0.5, 0.5, 0.3692], ["Si", 0.6667, 0.8333, 0.3692], ["Si", 0.5, 1.0, 0.3692], ["Si", 0.6667, 0.3333, 0.3692], ["Si", 0.8333, 0.6667, 0.3692], ["Si", 0.8333, 0.1667, 0.3692], ["C", 0.1667, 0.6667, 0.3557], ["C", 0.3333, 0.0, 0.3557], ["C", 0.1667, 0.1667, 0.3557], ["C", 0.3333, 0.5, 0.3557], ["C", 0.5, 0.8333, 0.3557], ["C", 0.5, 0.3333, 0.3557], ["C", 0.6667, 0.6667, 0.3557], ["C", 0.8333, 0.0, 0.3557], ["C", 0.6667, 0.1667, 0.3557], ["C", 0.8333, 0.5, 0.3557], ["C", 0.0, 0.8333, 0.3557], ["C", 0.0, 0.3333, 0.3557], ["H", 0.1667, 0.6667, 0.3329], ["H", 0.3333, 0.0, 0.3329], ["H", 0.1667, 0.1667, 0.3329], ["H", 0.3333, 0.5, 0.3329], ["H", 0.5, 0.8333, 0.3329], ["H", 0.5, 0.3333, 0.3329], ["H", 0.6667, 0.6667, 0.3329], ["H", 0.8333, 0.0, 0.3329], ["H", 0.6667, 0.1667, 0.3329], ["H", 0.8333, 0.5, 0.3329], ["H", 0.0, 0.8333, 0.3329], ["H", 0.0, 0.3333, 0.3329], ["Si", 0.0007, 0.5007, 0.9975], ["Si", 0.1677, 0.8339, 0.9998], ["Si", 0.0006, 0.0033, 0.0004], ["Si", 0.167, 0.341, 0.9973], ["Si", 0.338, 0.6677, 0.0], ["Si", 0.3283, 0.1656, 0.9994], ["Si", 0.4959, 0.4968, 0.0009], ["Si", 0.6678, 0.8422, 0.9989], ["Si", 0.5024, 0.0026, 0.0016], ["Si", 0.6601, 0.3295, 0.9986], ["Si", 0.8339, 0.6678, 0.0064], ["Si", 0.8341, 0.1701, 0.0013], ["C", 0.1679, 0.6674, 0.0119], ["C", 0.3337, 0.0005, 0.0135], ["C", 0.1653, 0.1709, 0.0128], ["C", 0.3333, 0.5008, 0.0145], ["C", 0.5012, 0.8354, 0.0138], ["C", 0.4975, 0.332, 0.0133], ["C", 0.6663, 0.6704, 0.0116], ["C", 0.8347, 0.0016, 0.0136], ["C", 0.6675, 0.1698, 0.0145], ["C", 0.8311, 0.4986, 0.0119], ["C", 0.0005, 0.8344, 0.014], ["C", 0.0003, 0.3361, 0.0128], ["Si", 0.1674, 0.6666, 0.0528], ["Si", 0.3337, 0.9999, 0.0535], ["Si", 0.1666, 0.1686, 0.053], ["Si", 0.3322, 0.4989, 0.0537], ["Si", 0.5002, 0.8337, 0.0537], ["Si", 0.4985, 0.3319, 0.0533], ["Si", 0.6661, 0.6678, 0.0538], ["Si", 0.8337, 0.0005, 0.0536], ["Si", 0.6665, 0.1675, 0.0539], ["Si", 0.8329, 0.4987, 0.0535], ["Si", 0.0005, 0.8337, 0.0544], ["Si", 0.0009, 0.334, 0.053], ["C", 0.1667, 0.5, 0.0669], ["C", 0.3333, 0.8333, 0.0669], ["C", 0.1667, 1.0, 0.0669], ["C", 0.3333, 0.3333, 0.0669], ["C", 0.5, 0.6667, 0.0669], ["C", 0.5, 0.1667, 0.0669], ["C", 0.6667, 0.5, 0.0669], ["C", 0.8333, 0.8333, 0.0669], ["C", 0.6667, 1.0, 0.0669], ["C", 0.8333, 0.3333, 0.0669], ["C", 0.0, 0.6667, 0.0669], ["C", 0.0, 0.1667, 0.0669], ["Si", 0.1667, 0.5, 0.1073], ["Si", 0.3333, 0.8333, 0.1073], ["Si", 0.1667, 1.0, 0.1073], ["Si", 0.3333, 0.3333, 0.1073], ["Si", 0.5, 0.6667, 0.1073], ["Si", 0.5, 0.1667, 0.1073], ["Si", 0.6667, 0.5, 0.1073], ["Si", 0.8333, 0.8333, 0.1073], ["Si", 0.6667, 1.0, 0.1073], ["Si", 0.8333, 0.3333, 0.1073], ["Si", 0.0, 0.6667, 0.1073], ["Si", 0.0, 0.1667, 0.1073], ["C", 0.1667, 0.6667, 0.1207], ["C", 0.3333, 0.0, 0.1207], ["C", 0.1667, 0.1667, 0.1207], ["C", 0.3333, 0.5, 0.1207], ["C", 0.5, 0.8333, 0.1207], ["C", 0.5, 0.3333, 0.1207], ["C", 0.6667, 0.6667, 0.1207], ["C", 0.8333, 0.0, 0.1207], ["C", 0.6667, 0.1667, 0.1207], ["C", 0.8333, 0.5, 0.1207], ["C", 0.0, 0.8333, 0.1207], ["C", 0.0, 0.3333, 0.1207], ["Si", 0.1667, 0.6667, 0.1609], ["Si", 0.3333, 0.0, 0.1609], ["Si", 0.1667, 0.1667, 0.1609], ["Si", 0.3333, 0.5, 0.1609], ["Si", 0.5, 0.8333, 0.1609], ["Si", 0.5, 0.3333, 0.1609], ["Si", 0.6667, 0.6667, 0.1609], ["Si", 0.8333, 0.0, 0.1609], ["Si", 0.6667, 0.1667, 0.1609], ["Si", 0.8333, 0.5, 0.1609], ["Si", 0.0, 0.8333, 0.1609], ["Si", 0.0, 0.3333, 0.1609], ["C", 1.0, 0.5, 0.1742], ["C", 0.1667, 0.8333, 0.1742], ["C", 0.0, 0.0, 0.1742], ["C", 0.1667, 0.3333, 0.1742], ["C", 0.3333, 0.6667, 0.1742], ["C", 0.3333, 0.1667, 0.1742], ["C", 0.5, 0.5, 0.1742], ["C", 0.6667, 0.8333, 0.1742], ["C", 0.5, 1.0, 0.1742], ["C", 0.6667, 0.3333, 0.1742], ["C", 0.8333, 0.6667, 0.1742], ["C", 0.8333, 0.1667, 0.1742], ["Si", 1.0, 0.5, 0.2145], ["Si", 0.1667, 0.8333, 0.2145], ["Si", 0.0, 0.0, 0.2145], ["Si", 0.1667, 0.3333, 0.2145], ["Si", 0.3333, 0.6667, 0.2145], ["Si", 0.3333, 0.1667, 0.2145], ["Si", 0.5, 0.5, 0.2145], ["Si", 0.6667, 0.8333, 0.2145], ["Si", 0.5, 1.0, 0.2145], ["Si", 0.6667, 0.3333, 0.2145], ["Si", 0.8333, 0.6667, 0.2145], ["Si", 0.8333, 0.1667, 0.2145], ["C", 0.1667, 0.6667, 0.2279], ["C", 0.3333, 0.0, 0.2279], ["C", 0.1667, 0.1667, 0.2279], ["C", 0.3333, 0.5, 0.2279], ["C", 0.5, 0.8333, 0.2279], ["C", 0.5, 0.3333, 0.2279], ["C", 0.6667, 0.6667, 0.2279], ["C", 0.8333, 0.0, 0.2279], ["C", 0.6667, 0.1667, 0.2279], ["C", 0.8333, 0.5, 0.2279], ["C", 0.0, 0.8333, 0.2279], ["C", 0.0, 0.3333, 0.2279], ["H", 0.1667, 0.6667, 0.2507], ["H", 0.3333, 0.0, 0.2507], ["H", 0.1667, 0.1667, 0.2507], ["H", 0.3333, 0.5, 0.2507], ["H", 0.5, 0.8333, 0.2507], ["H", 0.5, 0.3333, 0.2507], ["H", 0.6667, 0.6667, 0.2507], ["H", 0.8333, 0.0, 0.2507], ["H", 0.6667, 0.1667, 0.2507], ["H", 0.8333, 0.5, 0.2507], ["H", 0.0, 0.8333, 0.2507], ["H", 0.0, 0.3333, 0.2507], ["O", 0.6799, 0.0568, 0.9194], ["O", 0.6637, 0.4213, 0.6839], ["O", 0.8645, 0.1307, 0.8314], ["Si", 0.1602, 0.7491, 0.6886], ["Ga", 0.6208, 0.6838, 0.8676], ["Si", 0.1421, 0.0211, 0.8856], ["O", 0.891, 0.97, 0.7078], ["N", 0.6366, 0.3413, 0.7403], ["Si", 0.2864, 0.3371, 0.7001], ["O", 0.2602, 0.91, 0.6749], ["N", 0.2531, 0.1884, 0.8802], ["O", 0.4538, 0.8721, 0.827], ["Si", 0.5947, 0.017, 0.6558], ["Si", 0.1531, 0.8961, 0.7377], ["N", 0.1267, 0.0301, 0.7416], ["O", 0.363, 0.6623, 0.9658], ["N", 0.4017, 0.274, 0.7079], ["Si", 0.1153, 0.7497, 0.7975], ["O", 0.4272, 0.3543, 0.8361], ["N", 0.3106, 0.1421, 0.9631], ["O", 0.3075, 0.4597, 0.8669], ["O", 0.1264, 0.9661, 0.9183], ["O", 0.4688, 0.466, 0.6173], ["N", 0.4742, 0.7289, 0.8785], ["Si", 0.3206, 0.335, 0.6324], ["O", 0.9587, 0.9478, 0.6158], ["O", 0.6665, 0.2935, 0.8922], ["Ga", 0.386, 0.0862, 0.6941], ["Si", 0.8, 0.9682, 0.8192], ["Si", 0.5764, 0.4093, 0.7143], ["O", 0.016, 0.5067, 0.6169], ["O", 0.6453, 0.8192, 0.6181], ["O", 0.9195, 0.1203, 0.7501], ["Si", 0.7342, 0.4459, 0.8738], ["N", 0.1842, 0.3782, 0.9612], ["O", 0.819, 0.1558, 0.9667], ["Si", 0.9806, 0.4708, 0.6502], ["Si", 0.9461, 0.8069, 0.6329], ["Si", 0.4085, 0.9821, 0.8128], ["N", 0.466, 0.0289, 0.7778], ["O", 0.6407, 0.3149, 0.9644], ["O", 0.8301, 0.6567, 0.6167], ["Si", 0.5435, 0.8712, 0.8553], ["Si", 0.1546, 0.9918, 0.9514], ["Ga", 0.0646, 0.4264, 0.9362], ["N", 0.1656, 0.5543, 0.9021], ["O", 0.7242, 0.9634, 0.7887], ["O", 0.3492, 0.5013, 0.7133], ["O", 0.231, 0.8928, 0.8151], ["O", 0.2337, 0.6603, 0.7024], ["N", 0.6859, 0.8486, 0.8436], ["N", 0.7697, 0.0495, 0.6628], ["O", 0.8049, 0.364, 0.6507], ["Si", 0.8731, 0.9684, 0.6744], ["Si", 0.602, 0.1202, 0.8972], ["O", 0.4594, 0.1236, 0.8323], ["O", 0.9065, 0.5247, 0.8791], ["Si", 0.7573, 0.0665, 0.7609], ["O", 0.364, 0.6622, 0.6195], ["O", 0.0157, 0.391, 0.8526], ["O", 0.0165, 0.3408, 0.7962], ["O", 0.829, 0.3279, 0.7066], ["Si", 0.0676, 0.4775, 0.7757], ["Si", 0.5325, 0.2962, 0.8266], ["O", 0.8824, 0.1875, 0.6162], ["Si", 0.8051, 0.3525, 0.7404], ["Si", 0.7144, 0.3016, 0.6803], ["Si", 0.5853, 0.2172, 0.7696], ["Si", 0.6875, 0.6556, 0.6798], ["O", 0.3254, 0.1909, 0.6202], ["O", 0.121, 0.2385, 0.7105], ["O", 0.9693, 0.7179, 0.8146], ["O", 0.2965, 0.3459, 0.665], ["O", 0.4841, 0.4957, 0.9665], ["O", 0.5271, 0.0138, 0.9664], ["Si", 0.9957, 0.8584, 0.8325], ["Si", 0.2892, 0.5995, 0.7283], ["O", 0.9329, 0.9366, 0.8131], ["O", 0.1561, 0.85, 0.9655], ["O", 0.0424, 0.6239, 0.6663], ["O", 0.3432, 0.9581, 0.7286], ["O", 0.5588, 0.3121, 0.7927], ["O", 0.0143, 0.9936, 0.966], ["Si", 0.9317, 0.1867, 0.649], ["O", 0.1832, 0.333, 0.6163], ["N", 0.7463, 0.2188, 0.7657], ["O", 0.9913, 0.4985, 0.9637], ["O", 0.6713, 0.874, 0.9643], ["O", 0.9298, 0.3199, 0.9086], ["O", 0.1805, 0.4874, 0.7519], ["O", 0.5884, 0.0284, 0.8693], ["O", 0.3949, 0.536, 0.9191], ["Si", 0.0142, 0.2836, 0.8284], ["O", 0.4882, 0.8462, 0.6604], ["O", 0.4518, 0.0789, 0.9135], ["N", 0.5676, 0.1334, 0.6765], ["O", 0.9446, 0.4852, 0.7557], ["O", 0.0277, 0.3542, 0.66], ["Si", 0.4532, 0.9196, 0.7485], ["O", 0.6747, 0.5586, 0.8798], ["Si", 0.3545, 0.514, 0.9518], ["Si", 0.2798, 0.3062, 0.8549], ["Si", 0.5093, 0.7303, 0.6413], ["O", 0.3863, 0.7454, 0.748], ["O", 0.0176, 0.1025, 0.6588], ["Si", 0.0226, 0.0882, 0.7289], ["O", 0.105, 0.8227, 0.6209], ["O", 0.5527, 0.0336, 0.6211], ["O", 0.1485, 0.2555, 0.8317], ["O", 0.6199, 0.9774, 0.7382], ["O", 0.1372, 0.6124, 0.7981], ["O", 0.6521, 0.5923, 0.7127], ["O", 0.1324, 0.7967, 0.7651], ["Ga", 0.4803, 0.1769, 0.9456], ["Si", 0.326, 0.5751, 0.8912], ["N", 0.0334, 0.886, 0.8654], ["Si", 0.6762, 0.0214, 0.952], ["Si", 0.0051, 0.4472, 0.8844], ["O", 0.0675, 0.773, 0.7131], ["N", 0.8557, 0.7986, 0.6647], ["O", 0.6896, 0.3892, 0.8412], ["N", 0.5484, 0.6348, 0.663]]}, "definitions": "The barrier for holes is the channel's valence edge less the insulator's, and that for electrons is the insulator's conduction edge less the channel's. By our own rule, the glass's valence edge passes over one filled level for every 20 anions, which in oxides usually puts it 0.2 to 0.7 eV under the highest, and with nitrogen can put it further. Its conduction edge passes over up to as many empty levels that are spread over fewer than ten atoms.", "run_times": ["r²SCAN and HSE06 on the channel's crystal (8 atoms): 8 s on 16 vCPUs (Intel Xeon).", "melt, quench and vibrations of the glass with PET-MAD, 6 runs (119 atoms): 2,761 to 3,071 s each on 4 vCPUs (AMD EPYC).", "r²SCAN relaxation of the glass in the DFT code, 5 runs (119 atoms): 201 to 391 s each on 16 vCPUs (Intel Xeon).", "levels of the glass in the DFT code, once with HSE06 and twice with dielectric-dependent PBE0, 5 runs (119 atoms): 186 to 902 s each on 16 vCPUs (AMD EPYC, Intel Xeon).", "r²SCAN relaxation of the glass in the DFT code, with no result: 1,004 s on 16 vCPUs (Intel Xeon).", "melt and quench of the insulator on the channel with PET-MAD, 10 runs (290 atoms): 776 to 1,703 s each on 16 vCPUs (AMD EPYC, Intel Xeon).", "r²SCAN relaxation of the stack in the DFT code, 10 runs (386 atoms): 188 to 549 s each on 16 vCPUs (Intel Xeon)."]}